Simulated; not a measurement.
{"formula": "K4Nb6O17", "space_group": "Pnma", "property": "a first look at the phonon spectrum and its stability", "method": {"name": "harmonic phonons in a learned potential, starting from the crystal as relaxed in r²SCAN", "program": "the learned potential PET-OMat", "settings": {"potential": "PET-OMat"}, "run_in": "PET-OMat", "by_quantity": ["standard entropy: PET-OMat, harmonic, on a structure that the potential relaxed and DFT didn't, at 298 K", "heat capacity: PET-OMat, harmonic, at constant volume, on a structure that the potential relaxed and DFT didn't, at 298 K", "highest phonon at Γ without LO–TO splitting: PET-OMat, harmonic, on a structure that the potential relaxed and DFT didn't"], "in_general": "The potential, and not DFT, relaxes the crystal. Force constants come from moving each atom in a supercell. A potential has no electric fields or spins, so the LO–TO splitting is missing. In PET-MAD, 14 of 217 non-magnetic crystals known at room temperature have imaginary modes, and nine in ten of the stable ones' entropies lie within 8% of measured ones (CRC Handbook; Robie and Hemingway, 1995). The potential gives the forces, and no DFT is run. Our own scripts relax the crystal, and find the force constants and frequencies at the calculated wavevectors. phonopy interpolates, and the scripts sum over its modes."}, "notes": ["Dispersion: the lowest and highest modes' frequencies in cm⁻¹ along three lines from Γ, in the reciprocal axes of the conventional cell, up to the wave that doubles the primitive cell. A point with * is interpolated."], "caution": "Some of these results are doubtful; see the notes after them.", "values": {"has_no_imaginary_phonon_by_a_learned_potential": true, "lowest_optical_phonon_at_Γ_(negative_if_imaginary)_by_a_learned_potential_in_cm⁻¹": 16, "highest_phonon_at_Γ_without_the_LO_shift_by_a_learned_potential_in_cm⁻¹": 885, "lowest_phonon_among_the_waves_that_double_the_cell_(negative_if_imaginary)_by_a_learned_potential_in_cm⁻¹": 9, "most_imaginary_phonon_(negative_or_0_if_there_is_none)_by_a_learned_potential_in_cm⁻¹": 0, "top_of_the_phonon_spectrum_by_a_learned_potential_in_cm⁻¹": 914, "mean_phonon_frequency_by_a_learned_potential_in_cm⁻¹": 321, "ratio_of_the_lowest_phonon_gap's_upper_edge_to_its_lower_(1_if_there_is_no_gap)_by_a_learned_potential": 1.02, "zero-point_energy_by_a_learned_potential_in_meV_per_atom": 59.6, "vibrational_entropy_at_298_K_by_a_learned_potential_in_J/(K·mol_of_atoms)": 24.2, "harmonic_heat_capacity_at_298_K_by_a_learned_potential_in_J/(K·mol_of_atoms)": 19.8}, "structure": {"cell": {"a": 33.088, "b": 7.829, "c": 6.496}, "sites": [["K", "4c", 0.0192, 0.25, 0.2214], ["K", "4c", 0.084, 0.25, 0.6629], ["K", "4c", 0.2174, 0.25, 0.3479], ["K", "4c", 0.281, 0.25, 0.8466], ["Nb", "4c", 0.4051, 0.25, 0.3574], ["Nb", "4c", 0.4514, 0.25, 0.8143], ["Nb", "8d", 0.1259, 0.0069, 0.2341], ["Nb", "8d", 0.1748, 0.0025, 0.7907], ["O", "4c", 0.0036, 0.25, 0.6286], ["O", "4c", 0.1199, 0.25, 0.211], ["O", "4c", 0.1694, 0.25, 0.7727], ["O", "4c", 0.3424, 0.25, 0.2813], ["O", "4c", 0.3805, 0.25, 0.6946], ["O", "4c", 0.4296, 0.25, 0.1056], ["O", "4c", 0.4545, 0.25, 0.5107], ["O", "8d", 0.068, 0.5118, 0.3057], ["O", "8d", 0.1087, 0.5125, 0.9091], ["O", "8d", 0.1488, 0.0033, 0.4937], ["O", "8d", 0.1793, 0.5018, 0.0889], ["O", "8d", 0.2255, 0.5238, 0.707]], "relaxed_in": "r²SCAN", "starting_structure": "a measured one from the Crystallography Open Database"}, "notes_on_the_results": {"notes": ["Harmonic phonons in the learned potential PET-OMat, which learned PBE, from moving each atom in a supercell at least 13 Å across. The potential itself relaxed the crystal, to 16.42 Å³ per atom, and every value here is for that structure, which DFT didn't relax. The potential has no electric fields, so a polar insulator's LO–TO splitting is missing, and the top of its spectrum may be too low.", "Stability: no mode is imaginary at the wavevectors that were calculated. Between them the interpolation dips to 29i cm⁻¹ in a few modes, which is probably its own error. But the mode of 9 cm⁻¹ at q = (1/2, 0, 0) is within the calculation's noise of zero, and so might be imaginary. A weak instability to a uniform strain can be missed. Here q is in the reciprocal axes of the conventional cell.", "At Γ the optical modes are at 16, 18, 22, 22, 25, 32, 36, 40, 53, 60 (×2), 63, 63, 64, 66, 66, 67, 68, 69, 69, 70, 70, 71, 71, 75, 76, 76, 77, 77, 77, 82, 84, 85, 85, 85, 86, 86, 87, 89, 89 (×2), 91, 92, 92, 96, 97, 99, 99, 100, 100, 100, 101 (×2), 101, 103, 104, 104, 106, 107, 107, 108, 108, 111, 111, 113, 115, 115, 118, 120, 121, 125, 125, 126, 126, 126, 129, 132, 132, 133, 134, 135, 136, 138, 138, 140, 144, 145, 146, 146, 149, 150, 153, 154, 154, 156, 157, 158, 164, 165, 165, 166, 168, 172, 174, 175, 176, 179, 180, 181, 182, 182, 182, 183, 184, 185, 187, 188, 194, 196, 196, 196, 198, 198, 199, 199, 200, 201, 202, 202, 202, 202, 203, 203, 212, 214, 215, 215, 215, 217, 218, 219, 221, 221, 230 (×2), 230, 231, 234, 235, 235, 235, 236, 236, 248, 249, 249, 249 (×2), 250, 252, 252, 254, 255, 255, 255, 262, 262, 262, 263, 269, 269, 270, 270, 275, 277, 277, 278, 284, 284, 285, 285, 288, 289, 289, 289, 290, 291, 294, 294, 301, 301, 303, 303, 314, 314, 314, 315, 325, 325, 325 (×2), 346, 346, 351, 351, 352, 353, 353, 354, 363, 364, 364, 365, 367, 368, 369, 370, 371, 371, 372, 372, 400, 400, 401, 401, 425, 426, 427, 427, 427, 428, 428, 429, 433, 437, 438, 440, 473, 473, 476, 476, 482, 482, 482, 482, 500, 500, 501, 501, 501, 502, 502, 509, 511, 511, 512, 514, 524, 524, 525, 526, 534, 535, 535, 535, 540, 544, 550, 552, 552, 553, 553, 553, 565, 565, 570, 570, 585, 585, 585, 585, 620, 621, 622, 622 (×2), 623, 623, 623, 669, 683, 683, 695, 754 (×2), 773 (×2), 787, 793, 798, 802, 832, 843, 844, 852, 854, 854, 854, 855, 857, 857, 857, 858, 858, 861, 865, 872, 876, 876, 884 and 885 cm⁻¹. The whole spectrum's top is 914 cm⁻¹.", "On the zone's boundary, where a wave doubles the cell, the lowest mode at each point is 9 cm⁻¹ at q = (1/2, 0, 0), 38 cm⁻¹ at q = (0, 1/2, 0), 39 cm⁻¹ at q = (1/2, 1/2, 0), 43 cm⁻¹ at q = (0, 0, 1/2), 43 cm⁻¹ at q = (1/2, 0, 1/2), 44 cm⁻¹ at q = (0, 1/2, 1/2) and 45 cm⁻¹ at q = (1/2, 1/2, 1/2). The softest has 57% of its kinetic energy on Nb, 28% on O and 15% on K, and moves the atoms mostly along b.", "Branches, with each element's share of their kinetic energy: 228 from 0 to 403 cm⁻¹ (51% O, 28% Nb, 21% K); 12 from 411 to 450 cm⁻¹ (91% O); 8 from 469 to 490 cm⁻¹ (91% O); 48 from 500 to 742 cm⁻¹ (90% O, 10% Nb); 8 from 754 to 810 cm⁻¹ (90% O, 10% Nb); 20 from 822 to 914 cm⁻¹ (91% O). The widest gap between them spans 19 cm⁻¹. The lowest gap runs from 403 to 411 cm⁻¹, and the frequency of its upper edge is 1.02 times that of its lower edge.", "The mean frequency is 321 cm⁻¹. By element it is 102 for K, 239 for Nb and 401 for O. At 298 K the root-mean-square displacement along one axis, averaged over all directions, is 0.181 Å for K, 0.126 Å for Nb and 0.147 Å for O. No displacement here counts as a value, and each may be far off, since they rest on the longest waves, which the interpolation makes too soft.", "The zero-point energy is 59.6 meV per atom, and the vibrational free energy, with it, is 23 meV per atom at 298 K, −79 at 600 K and −270 at 1000 K. At 298 K the entropy is 24.2 and the heat capacity at constant volume 19.8 J/(K·mol of atoms), which is 80% of 3R. These leave out anharmonicity, thermal expansion and any part of the electrons or spins.", "Along (ζ, 0, 0), ζ = 0: 0 (×3), 16, 18, 22 (×2), 25, 32, 36, 40, 53, 60 (×2), 63, 63, 64, 66, 66, …, 872, 876, 876, 884, 885; ζ = 1/4*: 4, 6, 10, 13, 17, 20, 24, 27, 28, 33, 45, 53, 60 (×2), 63, 63, …, 871, 876, 876, 884, 885; ζ = 1/2: 9 (×2), 11 (×2), 20 (×2), 22 (×2), 30 (×2), 50 (×2), 60 (×2), 64 (×2), 64 (×2), 67 (×2), 68 (×2), 69 (×2), 70 (×2), 74 (×2), 76 (×2), …, 857 (×2), 859 (×2), 868 (×2), 876 (×2), 884 (×2).", "Along (0, ζ, 0), ζ = 0: as above; ζ = 1/4*: 11, 21, 26, 29, 35, 36, 36, 43, 58, 58, 60, 61, 62, 62, 64, …, 878, 883, 884, 885, 887; ζ = 1/2: 38 (×2), 40 (×2), 48 (×2), 48 (×2), 51 (×2), 51 (×2), 61 (×2), 62 (×2), 66 (×2), 68 (×2), 73 (×2), 77 (×2), 78 (×2), 79 (×2), 80 (×2), …, 854 (×2), 854 (×2), 880 (×4), 893 (×2), 894 (×2).", "Along (0, 0, ζ), ζ = 0: as above; ζ = 1/4*: 10i, 12, 21, 28, 32, 35, 36, 38, 38, 42, 44, 54, 54, 55, 57, …, 871 (×2), 897, 901, 902, 905; ζ = 1/2: 43 (×2), 43 (×2), 53 (×2), 56 (×2), 57 (×2), 57 (×2), 58 (×2), 59 (×2), 60 (×2), 62 (×2), 66 (×2), 67 (×2), 74 (×2), 74 (×2), 75 (×2), …, 859 (×2), 865 (×2), 878 (×4), 909 (×2), 914 (×2)."], "on_the_method": {"caveats": ["The mode of 9 cm⁻¹ at q = (1/2, 0, 0) is within the calculation's noise of zero, and so might be imaginary.", "Stability: no mode is imaginary at the wavevectors that were calculated. Between them the interpolation dips to 29i cm⁻¹ in a few modes, which is probably its own error. But the mode of 9 cm⁻¹ at q = (1/2, 0, 0) is within the calculation's noise of zero, and so might be imaginary."]}}, "run_times": {"this_calculation": ["The learned potential PET-OMat, relaxation, and finite-displacement phonons in a supercell (864 atoms, 648 displacements): 9.1 min on 16 vCPUs (Intel Xeon).", "phonopy, phonon spectrum and thermal properties from given force constants (108 atoms): 16 s on 4 vCPUs (AMD EPYC).", "phonopy, phonon dispersion from given force constants (108 atoms): 4 s on 4 vCPUs (AMD EPYC).", "Together these used 2.4 vCPU-hours."]}}